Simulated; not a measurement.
{"formula": "Ca2AlSi2", "space_group": "P4/mbm", "property": "relaxed structure and formation energy", "method": {"name": "r²SCAN", "program": "dft", "known_error": "On alloys and other crystals with few anions or none in our tests, it missed measured formation enthalpies by 0.05 eV per atom and volumes by 1.5% on average. Its competing phases and elements may have used any of our builds. Put on one zero, their energies agreed within 0.13 meV per atom in nine of ten, but about one magnetic run in fifty ended in another state."}, "notes": ["A learned potential took the relaxation's first steps, and DFT finished it. No distortion of lower symmetry was looked for, except any that an order of spins or orbitals brings, so the crystal may be unstable against one.", "The hull is built from a list of measured and predicted phases of these elements, in the same method. Most of those were relaxed by a learned potential and then loosely by DFT, which in a few left the potential's cell as it was.", "The states at the Fermi level are averaged over about 0.1 eV.", "The formation energy is relative to fcc Ca, fcc Al and diamond Si.", "Our list of phases has no other structure of this formula, so none was compared."], "structure": {"cell": {"a": 6.863, "c": 4.566}, "sites": [["Ca", "4g", 0.1757, 0.6757, 0], ["Al", "2b", 0, 0, 0.5], ["Si", "4h", 0.3772, 0.8772, 0.5]], "relaxed_in": "r²SCAN", "before_relaxation": {"source": "a calculated one from the Alexandria database", "space_group": "P4/mbm", "cell": {"a": 6.877, "c": 4.573}, "sites": [["Ca", "4g", 0.1754, 0.6754, 0], ["Al", "2b", 0, 0, 0.5], ["Si", "4h", 0.3763, 0.8763, 0.5]]}}, "values": {"formation_energy_eV_per_atom": -0.456, "energy_above_hull_meV_per_atom": 55, "cohesive_energy_eV_per_atom": 3.87, "band_gap_eV": 0.0, "states_at_fermi_level_per_eV_per_atom": 0.42, "unenhanced_sommerfeld_coefficient_mJ_per_K2_per_mol_of_atoms": 0.98, "density_g_per_cm3": 2.52, "volume_Å3_per_atom": 21.51, "magnetic_order": "none", "dimensions_of_bonding": 3, "is_polar": false, "nearest_neighbours_Å": {"Si–Si": 2.38, "Al–Si": 2.72, "Ca–Si": 3.01}, "neighbours": {"Ca": "6 Si (2 at 3.01 and 4 at 3.09 Å), 4 Al at 3.41 Å and 5 Ca (1 at 3.41 and 4 at 3.58 Å)", "Al": "4 Si at 2.72 Å and 8 Ca at 3.41 Å", "Si": "1 Si at 2.38 Å, 2 Al at 2.72 Å and 6 Ca (2 at 3.01 and 4 at 3.09 Å)"}, "lowest_mixture_of_other_formulas": [{"formula": "CaAlSi", "space_group": "P-6m2", "share_of_atoms": 0.6, "formation_energy_eV_per_atom": -0.445, "structure_is_from": "the Materials Project"}, {"formula": "CaSi", "space_group": "Cmcm", "share_of_atoms": 0.4, "formation_energy_eV_per_atom": -0.609, "structure_is_from": "the Materials Project"}], "energy_above_that_mixture_meV_per_atom": 55}, "notes_on_the_results": {"notes": ["The relaxed crystal is itself among the listed phases, one from Alexandria.", "No lower state came from starting with parallel or opposed spins."]}, "run_times": {"relaxation_and_ground_state": ["The learned potential PET-MAD, first guess at the structure, which DFT may not use (10 atoms): 13 s on 4 vCPUs (AMD EPYC).", "r²SCAN single point, 9 runs: from 8 s (10 atoms, 144 k-points, spin-polarised, light settings) to 21 s (20 atoms, 72 k-points, spin-polarised, light settings) on 4 vCPUs (AMD EPYC), summing to 1.8 min.", "r²SCAN single point (20 atoms, 72 k-points, spin-polarised, light settings): 11 s on 16 vCPUs (AMD EPYC).", "r²SCAN relaxation (10 atoms, 180 k-points, 5 steps): 8 s on 16 vCPUs (AMD EPYC).", "r²SCAN single point with band energies (10 atoms, 192 k-points, bands at 128 k-points): 8 s on 16 vCPUs (AMD EPYC).", "Together these used 15 vCPU-minutes."]}}